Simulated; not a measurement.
{"formula": "La4P2SeCl", "space_group": "P2/m", "property": "orbital make-up of the electronic states", "method": {"name": "r²SCAN+rVV10, with Löwdin's projections of the states", "program": "our DFT code", "known_error": "In our tests on 61 crystals, our DFT code and VASP agreed within 0.05 eV on a centre and 1 point on a share nine times in ten, but another choice of orbitals often changes a share by 10 to 60% of itself, and typically moves a centre by 0.1 eV, or by 0.3 for an early metal's d and 0.7 for a metal's p."}, "notes": ["Our DFT code projects the states on free atoms' orbitals, made orthogonal by Löwdin's method, and our own script averages over energy, so counts and shares are approximate.", "A shell's centre is the mean energy of the middle 80% of its filled states, over all its element's atoms, and its marks are the means around their 10% and 90% points. Its count includes its share of the bonds, so a formally empty shell has one too.", "Energies are from the Fermi level, and states are counted down to −12 eV, or −17 for La 5d, P 3p, Se 4p and Cl 3p. A shell may have gaps between its marks, so its centre is a mean and needn't be a level. Weight in a distant band can pull a mark far out, and the centre too.", "Densities of states are of both spins, and are converged to about 5%, except beside narrow peaks and in dips. Those at the Fermi level are averaged over about 0.1 eV, so beside a steep edge they take in its tail.", "The rest of the states lies in shells that aren't named, such as most elements' outer s, or in no orbital, as between the atoms. Most metals' empty p shells aren't projected on, so their neighbours' counts and shares take in part of that weight.", "The d shell of La is wide enough to take in part of the neighbours' states, so its weight in the filled states and at the Fermi level can be too high.", "The f shell of La is empty in the free atom, so its count is mixed in from other states, and its weight in the filled states and at the Fermi level depends much on the projection.", "These states are calculated without spin–orbit coupling, which would split Se 4p."], "structure": {"cell": {"a": 7.323, "b": 4.232, "c": 7.474, "beta": 109.13}, "sites": [["La", "2m", 0.2529, 0, 0.7708], ["La", "2n", 0.2379, 0.5, 0.2254], ["P", "1a", 0, 0, 0], ["P", "1e", 0.5, 0.5, 0], ["Se", "1f", 0, 0.5, 0.5], ["Cl", "1g", 0.5, 0, 0.5]], "relaxed_in": "r²SCAN+rVV10", "starting_structure": "a calculated one from the Alexandria database"}, "values": {"filled_shells": {"La 5d": {"electrons_per_atom": 2.1, "centre_eV": -2.91, "lower_mark_eV": -8.3, "upper_mark_eV": -0.3}, "La 4f": {"electrons_per_atom": 0.2, "centre_eV": -2.32, "lower_mark_eV": -5.9, "upper_mark_eV": -0.2}, "P 3p": {"electrons_per_atom": 3.7, "centre_eV": -2.83, "lower_mark_eV": -3.4, "upper_mark_eV": -2.5}, "Se 4p": {"electrons_per_atom": 4.5, "centre_eV": -4.24, "lower_mark_eV": -4.7, "upper_mark_eV": -3.0}, "Cl 3p": {"electrons_per_atom": 5.3, "centre_eV": -6.86, "lower_mark_eV": -7.0, "upper_mark_eV": -6.5}}, "states_at_the_fermi_level_per_eV_per_atom": 0.42, "mean_states_per_eV_per_atom_in_ranges_from_the_fermi_level": {"−1.5 to 0 eV": 0.25, "−0.3 to 0 eV": 0.37, "0 to 0.3 eV": 0.47, "0 to 1.5 eV": 0.79}, "shares_at_the_fermi_level_percent": {"La 5d": 76, "La 4f": 13, "P 3p": 3, "Se 4p": 2, "Cl 3p": 1, "the rest": 5}, "states_at_the_fermi_level_per_eV_per_atom_of_its_element": {"La 5d": 0.63, "La 4f": 0.11, "P 3p": 0.049, "Se 4p": 0.061, "Cl 3p": 0.037}}, "ground_state": {"method": "r²SCAN+rVV10", "program": "our DFT code", "energy_above_hull_meV_per_atom": 0, "magnetic_order": "none"}, "notes_on_the_results": {"notes": ["Within 1.5 eV of the Fermi level the density of states, per eV and atom and averaged over about 0.1 eV, is highest (2.09) at the upper end of that range. Within 1.5 eV of the Fermi level it is lowest (0.017) at the lower end of that range."]}, "run_times": {"this_property": ["Our DFT code, r²SCAN+rVV10 single point with density of states (8 atoms, 225 k-points, 1,600-point k-mesh for the density of states): 82 s on 16 vCPUs (Intel Xeon)."]}}